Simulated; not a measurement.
{"property": "core-level binding energies and their shifts (XPS)", "surface": "amorphous HfO₂ with 6.7 F per nm²", "species": "Hhfac (hexafluoroacetylacetone (enol)), adsorbed whole. 2 of its O are each bonded to 1 Hf of the surface; 1 of its C is bonded to 1 O of the surface. Within the adsorbate 1 O–H bond opened and 1 O–H bond formed. Within the slab 1 Hf–O bond opened.", "structure_from": "r²SCAN+rVV10 in our DFT code relaxed it, after a search with a learned potential. It's the lowest structure found in which the adsorbate stays whole, and its reactions, which may lead lower, weren't searched for. In that functional it lies at -1.48 eV from the clean slab and the free adsorbate.", "slab": "The slab was cut from a glass that the learned potential PET-MAD-S 1.6 quenched from the melt, and that r²SCAN+rVV10 relaxed to zero stress. Its lower part is held, and carries three split water molecules. That potential placed the water, and annealed the slab, and r²SCAN+rVV10 then chose among several forms. The top's F atoms took the places of the hydroxyls from four split water molecules. Here its cell has 57 O, 28 Hf, 14 F, 8 H and 5 C in all, on 1.19 nm², which makes 0.84 of the added species per nm². This is one patch of 1.2 nm² of one glass, whose sites differ from each other and from other patches'. The clean face is metastable, as a rearranged form of a slab of 97 atoms lies about 0.3 eV lower in r²SCAN+rVV10.", "definition": "A binding energy is the energy that takes one electron out of that atom's core shell, with the other electrons relaxed and the nuclei held, as in the main line of an X-ray photoelectron spectrum (XPS). It counts from the clean face's vacuum level, with the substrate's own lines held where they are on the clean face, as spectra are aligned in practice. A measured spectrum counts from the sample's Fermi level, and so lies several eV lower, so it's the distances between the lines here, the substrate's included, that compare with one. A shift is this line less the other, so that a positive one is a higher binding energy. Its initial-state part is the change in the depth of the shell's Kohn–Sham level without a hole, and its final-state part is the rest, which is negative where the hole is better screened. Satellites, multiplets and vibrations are left out.", "method": "Plane-wave PAW DFT in VASP 6.6.1, in r²SCAN, HSE06 and PBEsol, all on that one structure, with a cutoff of 450 eV, real-space projectors, Gaussian smearing of 0.05 eV, the Γ point, and the Coulomb kernel cut off across the vacuum. The PAW files are O, Hf_sv_GW, F, H and C. Each energy is the difference of two self-consistent total energies, with and without the hole (ΔSCF). The hole is spherical and has no spin, and the rest of the core is frozen. The runs have no spin. The electron leaves the slab. Our own classical correction turns the thin slab, with a hole in every cell, into a thick solid with one hole. It treats the hole as a charge in a layered dielectric (after Komsa and Pasquarello, Phys. Rev. Lett. 110, 095505, 2013), whose permittivity is the slab's own answer to a field in r²SCAN. With a hole the bands' fillings are held, with few or no empty bands, so VASP's warnings of too few bands and of their order are expected. The energy is minimised until a step gains under 3 meV, or for at most 16 steps (twice, if those still gain over 30), in PBEsol from the ground state's orbitals, and then in each other functional from the last one's. That aims at the state which grows out of the ground state, though where the hole pulls an empty level down, electrons can drift into it. Charges are Bader's, from critic2, and count the hole's own. They're only a rough guide to a shift, since a hole makes its atom's basin swell, and the border between two atoms of one element moves easily. So a species' gain of Bader electrons overstates what the hole draws from the slab, most of all where its atom is bonded to the surface. A bond here is a distance within about 0.4 Å of the sum of two covalent radii.", "scale": "The calculation gives only differences, so each functional is made to match one measured line of each element, which no shift depends on: O 1s at 539.9 eV in H2O gas (as given by Ozaki et al., 2016); C 1s at 290.84 eV in CH4 gas (as given by Wang and Chong, 2025); F 1s at 694.31 eV in HF gas (as given by Beach, 1985); Hf 4f7/2 at 14.2 eV from the Fermi level in hafnium (as given by the X-Ray Data Booklet), with HSE06 made to match r²SCAN on HfCl4 gas instead. ", "known_errors": "Our lab check was on OH, water and small molecules on oxides, half of them on TiO₂. r²SCAN missed 14 measured shifts between two lines of one element in one sample by 0.30 eV on average, or 11% of their mean size (HSE06 by 0.31 eV and PBEsol by 0.29 eV), and by 1.1 at most, and had the right sign in 14 of the 14 of 0.2 eV or more. It missed 4 distances between lines of unlike elements by 0.34 eV on average, or 0.16% (HSE06 by 0.26 eV and PBEsol by 0.53 eV), and by 0.5 at most. That met our own marks. It had no case like this one, with such a species on this sort of substrate, so these values' errors may be larger. A transition metal's own line in a compound is less sure: r²SCAN missed 6 measured shifts of Ti, Cr, Fe and Co between gases by 0.45 eV on average, or 18% (HSE06 by 0.30 eV). The scale of Hf is set in a metallic crystal, and carries over to other materials less well. On such scales r²SCAN's binding energies of gases were off from measurements by -0.1 to +0.1 eV for Sn, -1.2 to -0.3 eV for Ti, -1.1 to -0.3 eV for Cr, +0.3 to +0.4 eV for Fe and +0.2 to +0.9 eV for Co (at most 0.3%), and no other element was tested. A distance between such a line and another element's has that error too, and shifts between like compounds should be surer. On the molecules by which we chose the PAW files, r²SCAN's shifts differed on average from those of all-electron PySCF, whose whole core relaxes, by 0.03 eV for O (2%; 8 molecules; 0.05 eV in the final-state part alone), 0.05 eV for C (1%; 10 molecules; 0.03 eV in the final-state part alone), 0.03 eV for F (3%; 8 molecules; 0.01 eV in the final-state part alone) and 0.04 eV for Hf (2%; 3 molecules; 0.25 eV in the final-state part alone). In tests on a few insulators and semiconductors, a line moved by 0.03 eV on average and 0.16 at most with the holes twice as far apart, at the same coverage (21 holes, in PBEsol); by 0.03 eV on average and 0.10 at most with a thicker slab (9 holes, in PBEsol); by 0.01 eV on average and 0.08 at most with a finer k-mesh (15 holes, in PBEsol); by 0.03 eV on average and 0.13 at most with a cutoff of 600 eV and exact projectors (9 holes, in r²SCAN). Between our thin slabs of one compound, the distance of the substrate's own lines from each other varies by up to about 0.4 eV (0.7 in SrTiO₃). No shift of a surface species from a free molecule was checked against measurements, and such a one also has the error of the face's vacuum level. The lines are for this coverage, and include the field of the species in the other cells. In three PBEsol tests outside metals, a quarter of the coverage moved a line by 0.14 to 0.37 eV, or 14 to 27% of the species' change to the vacuum level. A line also depends on its structure: bonds 0.02 Å shorter moved one molecule's Hf 4f by 0.22 eV.", "substrate": {"about": "Its own lines are of a hole on one atom near the clean slab's middle, which is only 7 Å under its outermost atoms, moved by their initial-state shifts to the mean of that element's atoms there.", "binding_energy_eV": {"Hf 4f7/2": {"r²SCAN": 21.88, "HSE06": 21.89, "PBEsol": 21.55}, "O 1s": {"r²SCAN": 535.63, "HSE06": 535.63, "PBEsol": 535.78}}, "standard_deviation_of_those_atoms'_levels_in_r²SCAN_eV": {"Hf": 0.26, "O": 0.31}, "electronic_permittivity_in_the_slab's_middle_in_r²SCAN": 4.3, "change_of_the_vacuum_level_from_the_clean_face's_in_r²SCAN_eV": 0.25}, "lines": [{"line": "O 1s", "atom": "O1", "which_is": "O in Hhfac, bonded to C, and to Hf of the surface", "atoms_like_it_with_itself": 1, "bond_lengths_ang": {"C": [1.36], "surface Hf": [2.07]}, "hydrogen_bonds": ["accepted from O, 1.82 Å from the H"], "height_over_the_clean_face's_outermost_heavy_atom_ang": -1.5, "binding_energy_eV": {"r²SCAN": 537.2, "HSE06": 537.22, "PBEsol": 537.27}, "shifts": [{"from": "the substrate's own line", "eV": {"r²SCAN": 1.57, "HSE06": 1.59, "PBEsol": 1.49}, "initial-state_part_in_r²SCAN_eV": 0.69, "final-state_part_in_r²SCAN_eV": 0.88}, {"from": "free Hhfac's O bonded to C", "eV": {"PBEsol": -1.68}, "initial-state_part_in_r²SCAN_eV": -0.55, "final-state_part_in_r²SCAN_eV": -1.15}], "in_r²SCAN": {"bader_charge_without_and_with_the_hole_e": [-1.23, -0.71], "species'_gain_of_bader_electrons_with_the_hole": 0.31, "correction_for_the_hole's_images_already_included_eV": 2.59}}, {"line": "C 1s", "atom": "C2", "which_is": "C in Hhfac, bonded to O and 2 C, and to O of the surface", "atoms_like_it_with_itself": 1, "bond_lengths_ang": {"O": [1.36], "C": [1.51, 1.55], "surface O": [1.45]}, "height_over_the_clean_face's_outermost_heavy_atom_ang": -1.6, "binding_energy_eV": {"r²SCAN": 294.21, "HSE06": 294.41, "PBEsol": 294.12}, "shifts": [{"from": "free Hhfac's C bonded to O and 2 C (the one at 294.47 eV in r²SCAN, 1.23, 1.43 and 1.54 Å from its heavy neighbours)", "eV": {"r²SCAN": -0.26, "HSE06": -0.32, "PBEsol": -0.25}, "initial-state_part_in_r²SCAN_eV": 1.03, "final-state_part_in_r²SCAN_eV": -1.29}], "in_r²SCAN": {"bader_charge_without_and_with_the_hole_e": [1.15, 0.02], "species'_gain_of_bader_electrons_with_the_hole": 0.61, "correction_for_the_hole's_images_already_included_eV": 2.62}}, {"line": "F 1s", "atom": "F3", "which_is": "F in Hhfac, bonded to C", "atoms_like_it_with_itself": 6, "bond_lengths_ang": {"C": [1.33]}, "height_over_the_clean_face's_outermost_heavy_atom_ang": 0.3, "binding_energy_eV": {"r²SCAN": 693.58, "HSE06": 693.6, "PBEsol": 693.53}, "shifts": [{"from": "free Hhfac's F bonded to C (the mean of 6 such atoms, at 694.49 eV in r²SCAN, which lie from 694.41 to 694.63)", "eV": {"r²SCAN": -0.91, "HSE06": -0.93, "PBEsol": -0.92}, "initial-state_part_in_r²SCAN_eV": 0.05, "final-state_part_in_r²SCAN_eV": -0.96}], "in_r²SCAN": {"bader_charge_without_and_with_the_hole_e": [-0.66, 0.08], "species'_gain_of_bader_electrons_with_the_hole": 0.18, "range_of_the_like_atoms'_initial-state_shifts_from_this_one_eV": [-0.11, 0.25], "correction_for_the_hole's_images_already_included_eV": 2.86}}, {"line": "O 1s", "atom": "O4", "which_is": "O in Hhfac, bonded to H and C, and to Hf of the surface", "atoms_like_it_with_itself": 1, "bond_lengths_ang": {"H": [0.99], "C": [1.36], "surface Hf": [2.67]}, "hydrogen_bonds": ["donated to O, 1.82 Å from the H"], "height_over_the_clean_face's_outermost_heavy_atom_ang": -1.1, "binding_energy_eV": {"r²SCAN": 539.65, "HSE06": 539.66, "PBEsol": 539.56}, "shifts": [{"from": "the substrate's own line", "eV": {"r²SCAN": 4.02, "HSE06": 4.03, "PBEsol": 3.78}, "initial-state_part_in_r²SCAN_eV": 2.66, "final-state_part_in_r²SCAN_eV": 1.36}, {"from": "free Hhfac's O bonded to H and C", "eV": {"r²SCAN": -0.79, "HSE06": -0.76, "PBEsol": -0.84}, "initial-state_part_in_r²SCAN_eV": 0.41, "final-state_part_in_r²SCAN_eV": -1.2}], "in_r²SCAN": {"bader_charge_without_and_with_the_hole_e": [-1.24, -0.76], "species'_gain_of_bader_electrons_with_the_hole": 0.2, "correction_for_the_hole's_images_already_included_eV": 2.68}}, {"line": "C 1s", "atom": "C5", "which_is": "C in Hhfac, bonded to 3 F and C", "atoms_like_it_with_itself": 2, "bond_lengths_ang": {"F": [1.33, 1.33, 1.36], "C": [1.55]}, "height_over_the_clean_face's_outermost_heavy_atom_ang": -0.9, "binding_energy_eV": {"r²SCAN": 297.56, "HSE06": 297.82, "PBEsol": 297.35}, "shifts": [{"from": "free Hhfac's C bonded to 3 F and C (the one at 298.76 eV in r²SCAN, 1.32, 1.34, 1.35 and 1.54 Å from its heavy neighbours)", "eV": {"r²SCAN": -1.19, "HSE06": -1.23, "PBEsol": -1.2}, "initial-state_part_in_r²SCAN_eV": 0.06, "final-state_part_in_r²SCAN_eV": -1.25}], "in_r²SCAN": {"bader_charge_without_and_with_the_hole_e": [1.84, 0.92], "species'_gain_of_bader_electrons_with_the_hole": 0.2, "range_of_the_like_atoms'_initial-state_shifts_from_this_one_eV": [0.0, 0.24], "correction_for_the_hole's_images_already_included_eV": 2.71}}, {"line": "C 1s", "atom": "C6", "which_is": "C in Hhfac, bonded to 2 C and O", "atoms_like_it_with_itself": 1, "bond_lengths_ang": {"C": [1.33, 1.52], "O": [1.36]}, "height_over_the_clean_face's_outermost_heavy_atom_ang": -0.7, "binding_energy_eV": {"r²SCAN": 292.76, "HSE06": 292.93, "PBEsol": 292.7}, "shifts": [{"from": "free Hhfac's C bonded to O and 2 C (the one at 294.33 eV in r²SCAN, 1.31, 1.36 and 1.52 Å from its heavy neighbours)", "eV": {"r²SCAN": -1.57, "HSE06": -1.56, "PBEsol": -1.56}, "initial-state_part_in_r²SCAN_eV": -0.24, "final-state_part_in_r²SCAN_eV": -1.33}], "in_r²SCAN": {"bader_charge_without_and_with_the_hole_e": [0.42, -0.54], "species'_gain_of_bader_electrons_with_the_hole": 0.25, "correction_for_the_hole's_images_already_included_eV": 2.71}}, {"line": "C 1s", "atom": "C7", "which_is": "C in Hhfac, bonded to H and 2 C", "atoms_like_it_with_itself": 1, "bond_lengths_ang": {"H": [1.08], "C": [1.33, 1.51]}, "height_over_the_clean_face's_outermost_heavy_atom_ang": -0.9, "binding_energy_eV": {"r²SCAN": 290.44, "HSE06": 290.56, "PBEsol": 290.47}, "shifts": [{"from": "free Hhfac's C bonded to H and 2 C", "eV": {"r²SCAN": -1.35, "HSE06": -1.27, "PBEsol": -1.34}, "initial-state_part_in_r²SCAN_eV": 0.04, "final-state_part_in_r²SCAN_eV": -1.39}], "in_r²SCAN": {"bader_charge_without_and_with_the_hole_e": [0.1, -1.22], "species'_gain_of_bader_electrons_with_the_hole": 0.23, "correction_for_the_hole's_images_already_included_eV": 2.71}}, {"line": "Hf 4f7/2", "atom": "Hf8", "which_is": "surface Hf bonded to 4 O and 2 F, and to O of the species", "atoms_like_it_with_itself": 1, "bond_lengths_ang": {"O": [1.99, 2.03, 2.13, 2.15], "F": [2.1, 2.15], "species O": [2.67]}, "height_over_the_clean_face's_outermost_heavy_atom_ang": -3.3, "binding_energy_eV": {"r²SCAN": 22.8, "HSE06": 22.84, "PBEsol": 22.4}, "shifts": [{"from": "the substrate's own line", "eV": {"r²SCAN": 0.91, "HSE06": 0.95, "PBEsol": 0.85}, "initial-state_part_in_r²SCAN_eV": 0.8, "final-state_part_in_r²SCAN_eV": 0.11}], "in_r²SCAN": {"bader_charge_without_and_with_the_hole_e": [2.67, 2.82], "correction_for_the_hole's_images_already_included_eV": 2.39}}, {"line": "O 1s", "atom": "O9", "which_is": "surface O bonded to 3 Hf, and to C of the species", "atoms_like_it_with_itself": 1, "bond_lengths_ang": {"Hf": [2.18, 2.22, 2.75], "species C": [1.45]}, "height_over_the_clean_face's_outermost_heavy_atom_ang": -3.0, "binding_energy_eV": {"r²SCAN": 537.39, "HSE06": 537.44, "PBEsol": 537.45}, "shifts": [{"from": "the substrate's own line", "eV": {"r²SCAN": 1.76, "HSE06": 1.81, "PBEsol": 1.67}, "initial-state_part_in_r²SCAN_eV": 1.38, "final-state_part_in_r²SCAN_eV": 0.38}], "in_r²SCAN": {"bader_charge_without_and_with_the_hole_e": [-1.25, -0.75], "correction_for_the_hole's_images_already_included_eV": 2.48}}, {"line": "Hf 4f7/2", "atom": "Hf10", "which_is": "surface Hf bonded to 5 O and F, and to O of the species", "atoms_like_it_with_itself": 1, "bond_lengths_ang": {"O": [1.98, 1.99, 2.03, 2.72, 2.75], "F": [2.14], "species O": [2.07]}, "height_over_the_clean_face's_outermost_heavy_atom_ang": -3.3, "binding_energy_eV": {"r²SCAN": 22.4, "HSE06": 22.43, "PBEsol": 22.04}, "shifts": [{"from": "the substrate's own line", "eV": {"r²SCAN": 0.52, "HSE06": 0.54, "PBEsol": 0.49}, "initial-state_part_in_r²SCAN_eV": 0.38, "final-state_part_in_r²SCAN_eV": 0.14}], "in_r²SCAN": {"bader_charge_without_and_with_the_hole_e": [2.62, 2.76], "correction_for_the_hole's_images_already_included_eV": 2.4}}], "agreement_of_the_functionals": {"shifts_whose_sign_they_agree_on": 12, "shifts_whose_sign_they_disagree_on": 0, "their_mean_span": "0.08 eV, or 6% of the shifts' mean size"}, "clean_face's_top_atoms'_binding_energies_in_r²SCAN_eV": ["F bonded to 2 Hf, 1.6 Å deep: 691.22", "Hf bonded to 5 O and F, 3.2 Å deep: 22.53", "O bonded to 3 Hf, 2.7 Å deep: 535.73", "F bonded to Hf, 0.0 Å deep: 690.53", "Hf bonded to 6 O and F, 3.5 Å deep: 22.35", "Hf bonded to 5 F and O, 1.8 Å deep: 23.44", "Hf bonded to 3 O and 4 F, 2.7 Å deep: 22.87", "Hf bonded to 4 O and 2 F, 3.4 Å deep: 22.77"], "structure": {"about": "In Å, with z along the outward normal. The atoms with lines are numbered, and the rest of the species and the slab's nearest atoms follow.", "cell_ang": [[11.045, 0.0, 0.0], [-0.301, 10.819, 0.0], [0.0, 0.0, 24.0]], "atoms": ["O1 0.00 0.00 0.00", "C2 1.34 -0.19 -0.09", "F3 1.59 1.25 1.79", "O4 -0.30 -2.63 0.45", "C5 2.08 1.01 0.58", "C6 1.01 -2.52 0.80", "C7 1.80 -1.46 0.57", "Hf8 -0.59 -4.03 -1.80", "O9 1.74 -0.19 -1.48", "Hf10 -0.88 0.58 -1.78", "F 1.90 2.13 -0.17", "F 3.39 0.80 0.68", "C 1.53 -3.74 1.52", "F 1.28 -3.65 2.83", "F 0.94 -4.86 1.08", "F 2.85 -3.88 1.36", "H 2.84 -1.53 0.88", "H -0.58 -1.70 0.25", "O -1.50 -0.25 -3.47", "O -1.26 -3.79 -3.66", "O 0.34 1.87 -2.66", "O -2.10 2.17 -2.08", "O 1.42 -3.91 -1.51", "F -1.39 -5.30 -0.33", "O 0.19 -5.93 -2.36", "F -2.46 0.47 -0.34", "O -0.08 -1.98 -2.23", "F -2.58 -3.47 -1.19", "Hf 2.06 -2.15 -2.36", "Hf 2.30 1.22 -3.10", "O 3.95 -2.08 -1.27", "O 3.31 -0.77 -3.38", "F -5.19 0.15 -0.47", "O 4.17 1.34 -2.13", "F 5.38 2.77 -0.23", "O 2.56 3.28 -2.91", "Hf 2.18 -5.56 -2.53", "O -4.04 0.33 -2.56", "Hf -1.04 3.36 -3.49", "Hf -0.71 -1.93 -4.33", "O -2.64 4.56 -3.48", "O 1.45 0.33 -4.76"]}, "run_times": ["the ground state of a slab in VASP, in PBEsol and then r²SCAN and then HSE06, with its answer to a field (112 atoms): 1,985 s on 16 vCPUs (Intel Xeon).", "a core hole of a slab in VASP, in PBEsol and then r²SCAN and then HSE06, 10 runs (112 atoms): 1,231 to 2,299 s each on 16 vCPUs (AMD EPYC, Intel Xeon)."]}